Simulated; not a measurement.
{"formula": "CrRh5Ir2", "space_group": "I4/mmm", "property": "electric field gradients and quadrupole couplings", "method": {"name": "r²SCAN", "program": "dft", "known_error": "These runs use the DFT code's usual PAW data, as the ground state did."}, "notes": ["The gradients are for atoms at rest. Vzz is the tensor's principal value of largest size. A coupling is the size of eQVzz/h, for the isotope's tabulated quadrupole moment Q (Stone, IAEA, INDC(NDS)-0833, 2021). A site's number counts its element's sites in the structure's order.", "Spin–orbit coupling is left out, which can move the gradients at and beside Ir. In our tests it moved some heavy elements' by next to nothing, and Bi's in Bi₂Se₃ by over half.", "The gradients are those of the magnetic state, whose order, uneven filling of the orbitals or slight distortion can give a site a gradient or an asymmetry that the structure's symmetry forbids. Where it makes a site's atoms differ, the largest is given. An NQR line leaves out the hyperfine field of that order, which would split it.", "The remaining notes are on the crystal's structure and ground state.", "r²SCAN puts the magnetic metals Cr, Fe and Co too low in energy beside many of their compounds, so one that has been made can seem unstable, most of all where that element is among its competing phases.", "r²SCAN can give a metal moments that are too large, or that the real one lacks, and can choose the wrong order."], "caution": "Some of these results are doubtful; see the notes after them.", "structure": {"cell": {"a": 3.797, "c": 15.289}, "sites": [["Cr", "2a", 0, 0, 0], ["Rh", "2b", 0, 0, 0.5], ["Rh", "8g", 0, 0.5, 0.1247], ["Ir", "4e", 0, 0, 0.2519]], "relaxed_in": "r²SCAN", "starting_structure": "a calculated one from the Alexandria database"}, "values": {"sites": {"Cr": {"Vzz_1e21_V_per_m2": -0.05, "asymmetry": 0.0, "isotope": "53Cr", "quadrupole_coupling_size_MHz": 0.164, "highest_NQR_line_MHz": 0.082}, "Rh1": {"Vzz_1e21_V_per_m2": -2.84, "asymmetry": 0.0}, "Rh2": {"Vzz_1e21_V_per_m2": 0.68, "asymmetry": 0.96}, "Ir": {"Vzz_1e21_V_per_m2": 1.59, "asymmetry": 0.0, "Vzz_axis": "along c", "isotope": "191Ir", "quadrupole_coupling_size_MHz": 31.3, "highest_NQR_line_MHz": 15.7}}}, "ground_state": {"method": "r²SCAN", "program": "dft", "energy_above_hull_meV_per_atom": 33, "magnetic_order": "ferromagnetic", "kind_of_order_is_decided_in_this_method": false}, "notes_on_the_results": {"notes": ["By Löwdin's projections in the DFT code, Ir's d orbitals hold 7.85 electrons, and dxy + dx²−y² − (dxz + dyz)/2 − dz² is −0.03, with z along the axis of Vzz. These counts move charge from anions to cations, so they compare only between sites with like neighbours, and to about 0.03 electron. A positive imbalance makes Vzz more positive, but uneven p orbitals, which aren't counted, often outweigh it.", "The gradient at Ir is less sure than the known error says.", "At Cr, Rh1 and Rh2, a coarser mesh of k-points may change the gradient by up to a quarter, or by 0.04 × 10²¹ V/m² where it is small.", "Where the asymmetry is near 1, Vzz's sign and axis say little.", "The remaining notes are on the crystal's structure and ground state.", "The magnetic order is undecided, since the lowest states are too close to rank with confidence."]}, "run_times": {"this_property": ["r²SCAN single point with electric field gradients (8 atoms, 3,888 k-points, spin-polarised): 63 s on 16 vCPUs (Intel Xeon).", "r²SCAN single point with electric field gradients on a coarser k-mesh as a check (8 atoms, 1,728 k-points, spin-polarised): 1.9 min on 4 vCPUs (Intel Xeon).", "r²SCAN single point (8 atoms, 784 k-points, spin-polarised): 72 s on 4 vCPUs (AMD EPYC).", "Together these used 29 vCPU-minutes."]}}